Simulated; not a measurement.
{"formula": "PbO", "space_group": "P4/nmm", "property": "point defect", "of": {"defect": "interstitial O"}, "method": {"name": "DD-RSH-CAM supercell at one k-point, with the atoms relaxed from where r²SCAN+rVV10 left them after a search in PBEsol, and corrected for its size, with r²SCAN+rVV10's changes of energy in a larger supercell of 100 atoms", "program": "VASP 6.6.1, with our DFT code for the band gap and the permittivities, and pydefect 0.10.1 for the correction", "known_error": "This sort of defect wasn't checked systematically, but donors' levels deeper than 0.1 eV were 0.4 eV from measured ones on average, and anion vacancies' 0.2 eV; those tests had no larger supercell and no relaxation in the hybrid."}, "notes": ["Charges from 0 to −2 were calculated, in a supercell of 48 atoms whose images lie 10.2 Å apart. There, at one mean-value k-point, away from Γ, VASP relaxed nine defect structures with PBEsol, and then, with r²SCAN+rVV10, the best at each charge that the defect held. A relaxation stops, often at its first step in the second functional, once it is predicted to gain under 4 meV more in the first or 8 meV in the second, and that gain is counted. One that runs out of steps may have up to 50 meV left. The size correction (after Kumagai and Oba) uses a static permittivity of 8.5 to 19.5 by axis.", "Each charge's spin was chosen at a k-point that splits degenerate levels, and in PBEsol unless another came close there, so a higher one may be the true one. Only the nearest neighbours are listed, so longer bonds may be left out.", "In our tests on nine oxides of Zn, Cd or main-group metals, DD-RSH-CAM's gap was always wider than the measured one, by 0.7 eV on average. So this gap may be too wide, and levels may lie nearer one edge or both than is given.", "The remaining notes are on the crystal's structure and ground state.", "The gap in r²SCAN+rVV10 is typically 20 to 30% too narrow, by our tests."], "structure": {"origin_choice": 2, "cell": {"a": 3.979, "c": 5.012}, "sites": [["Pb", "2c", 0.25, 0.25, 0.2363], ["O", "2a", 0.75, 0.25, 0]], "relaxed_in": "r²SCAN+rVV10", "starting_structure": "a measured one from the Crystallography Open Database"}, "values": {"host_band_gap_eV": 2.37, "stable_charges": [0, -2], "further_charges_may_be_stable": true, "transition_levels": [{"charges": "0/-2", "above_valence_band_eV": 1.73, "below_conduction_band_eV": 0.64}]}, "ground_state": {"method": "r²SCAN+rVV10", "program": "our DFT code", "energy_above_hull_meV_per_atom": 0, "magnetic_order": "none"}, "notes_on_the_results": {"notes": ["VASP then relaxed the perfect cell and four of the defect's structures in DD-RSH-CAM, on the same lattice but without dispersion forces. The perfect cell's atoms moved by up to 0.04 Å, which gained 0.32 eV, and the defect's structures were given the same moves beforehand. The valence-band top is the perfect cell's highest level, moved by r²SCAN's step from its k-point to the true top. The gap of 2.37 eV is DD-RSH-CAM's by our DFT code on r²SCAN's structure, plus the 0.16 eV by which relaxing widened it at the cell's k-point. These values leave out spin–orbit coupling, which narrows the ground state's gap by 0.05 eV. DD-RSH-CAM's share of exact exchange falls from 100% at short range to 17% at long range, which is the inverse of the crystal's electronic permittivity, and is half way between at 0.4 Å.", "With r²SCAN+rVV10, VASP also relaxed the states that are stable or nearly so in a larger supercell, of 100 atoms whose images lie 12.9 Å apart, and corrected them likewise. That changed their energies by +0.02 eV at 0, −0.10 eV at −1 and +0.04 eV at −2. DD-RSH-CAM wasn't run in that cell, and its energies at those charges are given the same changes.", "As the Fermi level rises through the gap, the defect's charge goes from 0 to −2. (0/−2) lies 1.73 eV above the valence-band top and 0.64 eV below the conduction-band bottom. It takes more than one electron at once (negative U), and there the charge −1 lies 0.15 eV higher. No positive state was found to be stable in the gap.", "Counting from the valence-band top, the study from r²SCAN+rVV10's energies, in HSE06's gap of 1.9 eV, has (0/−2) at 1.31 eV. That puts (0/−2) 0.58 eV below HSE06's conduction-band bottom.", "At a charge of −2, it has 4 Pb at 2.31 to 2.34 Å and 2 O at 2.73 Å. At a charge of 0, it has 1 Pb at 1.99 Å.", "The defect's own relaxation in DD-RSH-CAM gained 0.07 eV at 0, 0.03 eV at −1 and 0.09 eV at −2.", "The following capture's numbers are only for information, and aren't settled, since one of its two states isn't counted as stable. At a charge of −1 the defect can capture an electron from the conduction-band bottom, which frees 0.78 eV. The atoms then rearrange, by 11.5 amu^½ Å in mass-weighted distance, and give 1.36 eV to phonons, which is more than that, so it gives off no light. Of that relaxation, 0.30 eV is the correction for the cell's size, mostly for the ions' polarisation beyond it. The motion and its forces are only those within the cell. An atom moves by 1.5 Å or more, so that distance is too long if a like site lies nearer. By the forces that set off that motion, the phonons' mean energy is 34 meV, and so the Huang–Rhys factor is 40. The two states' parabolas cross 0.06 eV up, which is the classical barrier to capture without light. Any error in DD-RSH-CAM's gap passes into these energies. This capture is at the level (−1/−2), 1.59 eV above the valence-band top and 0.78 eV below the conduction-band bottom. That isn't among the levels above, since the state at a charge of −1 misses being stable by 0.15 eV where it comes nearest. In that state, with one unpaired electron and 50% of the atoms' spin on one O, it has 1 Pb at 2.17 Å.", "No run was made at a positive charge, since the search stops where PBEsol shows no level of the defect's own for more holes, so such a state isn't ruled out."]}, "run_times": {"this_property": ["Our DFT code, r²SCAN DFPT permittivity and Born charges with their ground state (4 atoms, 192 k-points, further k-points of its own for the field's response): 17 s on 4 vCPUs (Intel Xeon Platinum 8259CL).", "Our DFT code, RPA@r²SCAN dielectric matrix at one q-point with its ground state (4 atoms, 4 k-points, 712 empty bands, 150 eV screening cutoff): 4 s on 4 vCPUs (AMD EPYC).", "Our DFT code, DD-RSH-CAM single point (4 atoms, 216 k-points): 20 s on 16 vCPUs (AMD EPYC).", "Our DFT code, DD-RSH-CAM's screened stand-in single point with band energies (4 atoms, 216 k-points, bands at 1 k-point): 31 s on 16 vCPUs (AMD EPYC).", "Our DFT code, r²SCAN single point, 2 runs (4 atoms): 4 s (108 k-points) and 4 s (490 k-points) on 4 vCPUs (Intel Xeon).", "Our DFT code, r²SCAN single point with band energies, 3 runs (4 atoms): from 3 s (108 k-points, bands at 89 k-points) to 5 s (216 k-points, bands at 4 k-points) on 4 vCPUs, summing to 12 s.", "Our DFT code, HSE06 single point with band energies (4 atoms, 108 k-points, bands at 1 k-point): 11 s on 16 vCPUs (AMD EPYC).", "Our DFT code, r²SCAN DFPT Γ-point phonons, permittivity and Born charges with their ground state (4 atoms, 192 k-points, further k-points of its own for the field's response): 22 s on 4 vCPUs (AMD EPYC).", "pydefect, finite-size charge corrections, 20 runs: 2 to 5 s each on 4 vCPUs (AMD EPYC), summing to 60 s.", "Its runs, timed or not, include those on the perfect crystal, and the semilocal search for the defect's structures."]}}